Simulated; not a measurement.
{"formula": "Bi3SbO7", "space_group": "P-1", "property": "pair of antisites", "of": {"defect": "Bi and Sb on each other's sites", "charge": 0}, "method": {"name": "r²SCAN supercell, relaxed in a fixed cell", "program": "dft", "known_error": "It wasn't checked against measurement; in our tests larger cells changed it by up to 0.52 eV, and may change it by more where the two atoms aren't neighbours or leave their sites."}, "notes": ["Two nearby atoms of unlike elements, from among Bi and Sb, were exchanged in a supercell of 66 atoms that repeats every 10.0 Å, and all atoms were relaxed in the fixed cell.", "Only the neutral defect was calculated, though in a crystal with a gap a charged one may cost less.", "An element's sites are numbered in the order in which the structure lists them.", "The values leave out spin–orbit coupling.", "The remaining notes are on the crystal's structure and ground state.", "With spin–orbit coupling a gap in r²SCAN is usually too narrow, so it needn't be nearer the real one than the gap without."], "values": {"energy_to_exchange_two_nearby_atoms_eV": 2.39}, "structure": {"cell": {"a": 6.643, "b": 7.032, "c": 7.62, "alpha": 73.5, "beta": 89.24, "gamma": 75.84}, "sites": [["Bi", "2i", 0.2611, 0.543, 0.3678], ["Bi", "2i", 0.2647, 0.4962, 0.8777], ["Bi", "2i", 0.4883, 0.009, 0.2557], ["Sb", "1a", 0, 0, 0], ["Sb", "1b", 0, 0, 0.5], ["O", "2i", 0.0942, 0.9279, 0.2687], ["O", "2i", 0.1118, 0.7026, 0.6189], ["O", "2i", 0.1141, 0.7017, 0.0355], ["O", "2i", 0.2738, 0.0576, 0.524], ["O", "2i", 0.2741, 0.0499, 0.9424], ["O", "2i", 0.4703, 0.3775, 0.1839], ["O", "2i", 0.4722, 0.3381, 0.6371]], "relaxed_in": "r²SCAN", "starting_structure": "a measured one from the Crystallography Open Database"}, "ground_state": {"method": "r²SCAN", "program": "dft", "energy_above_hull_meV_per_atom": 0, "magnetic_order": "none"}, "notes_on_the_results": {"notes": ["The cheapest pair is Bi2–Sb2 (3.90 Å), whose exchange takes 2.39 eV.", "The mean distance to the atoms that were nearest to each site goes from 2.17 to 2.01 Å with Sb on Bi2's site (3 O) and from 1.99 to 2.10 Å with Bi on Sb2's site (6 O).", "The crystal's gap in r²SCAN is 2.84 eV, and the swap leaves 2.0 empty states in it, about 2.0 eV above the valence band.", "A learned potential (PET-OMat) gave DFT its first guesses, and found no other low minimum by pushing the atoms around this pair, leaving aside any in which it goes back. Also relaxed: Bi2–Sb1 (3.91 Å), 0.05 eV higher; Bi2–Sb1 (4.15 Å), 0.07 eV higher; Bi1–Sb2 (3.66 Å), 0.34 eV higher; Bi1–Sb1 (3.67 Å), 0.36 eV higher; Bi3–Sb2 (3.72 Å), 0.38 eV higher; Bi3–Sb2 (3.88 Å), 0.39 eV higher; Bi3–Sb1 (3.89 Å), 0.42 eV higher; Bi3–Sb1 (3.83 Å), 0.44 eV higher.", "The remaining notes are on the crystal's structure and ground state.", "Without spin–orbit coupling, a wide gap in r²SCAN of an oxide of Bi is typically within about 10% of the measured edge of absorption."]}, "run_times": {"this_property": ["The learned potential PET-OMat, relaxations of a supercell with an antisite pair (66 atoms, 9 defect positions): 1.9 min on 16 vCPUs (AMD EPYC).", "r²SCAN relaxation in a fixed cell, 10 runs (66 atoms, 8 k-points): from 29 s (8 steps) to 49 s (9 steps) on 16 vCPUs (AMD EPYC), summing to 6.4 min.", "r²SCAN single point, 22 runs: from 12 s (22 atoms, 54 k-points) to 46 s (66 atoms, 8 k-points, spin-polarised) on 16 vCPUs (AMD EPYC), summing to 13 min.", "r²SCAN single point (22 atoms, 24 k-points): 14 s on 4 vCPUs (AMD EPYC).", "Together these used 5.7 vCPU-hours.", "Its runs, timed or not, include those on the perfect crystal."]}}